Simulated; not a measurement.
{"formula": "YSc4Zn5", "space_group": "P4/mmm", "property": "magnetic ground state among collinear orders", "method": {"name": "r²SCAN", "program": "dft", "known_error": "On metals with no moment on V to Ni or in an f shell in our tests, it told rightly whether a magnet has a net moment or is an antiferromagnet in 4 of 7, gave moments to 7 of 18 that have no magnetic order, and made weak magnets' moments several times too large. Its competing phases and elements may have used any of our builds. Put on one zero, their energies agreed within 0.13 meV per atom in nine of ten, but about one magnetic run in fifty ended in another state."}, "values": {"magnetic_order": "none", "kind_of_order_is_decided_in_this_method": true, "net_moment_μB_per_formula_unit": 0.0}, "structure": {"cell": {"a": 3.378, "c": 16.885}, "sites": [["Y", "1a", 0, 0, 0], ["Sc", "2g", 0, 0, 0.2082], ["Sc", "2g", 0, 0, 0.4027], ["Zn", "1d", 0.5, 0.5, 0.5], ["Zn", "2h", 0.5, 0.5, 0.1147], ["Zn", "2h", 0.5, 0.5, 0.3048]], "relaxed_in": "r²SCAN", "starting_structure": "a calculated one from the Alexandria database"}, "ground_state": {"method": "r²SCAN", "program": "dft", "energy_above_hull_meV_per_atom": 7}, "notes_on_the_results": {"notes": ["No lower state came from starting with parallel spins."]}}